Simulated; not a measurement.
{"formula": "Sc6SnTe5", "space_group": "C2/m", "property": "electric field gradients and quadrupole couplings", "method": {"name": "r²SCAN+rVV10", "program": "dft", "known_error": "In our tests on 74 crystals, 83 quadrupole couplings of various elements lay typically 10% from the measured ones, and within 25% four times in five, though small ones can be far off."}, "notes": ["The gradients are for atoms at rest. Vzz is the tensor's principal value of largest size. A coupling is the size of eQVzz/h, for the isotope's tabulated quadrupole moment Q (Stone, IAEA, INDC(NDS)-0833, 2021). A site's number counts its element's sites in the structure's order.", "Spin–orbit coupling is left out, which can move the gradients at and beside Sn and Te. In our tests it moved some heavy elements' by next to nothing, and Bi's in Bi₂Se₃ by over half."], "caution": "Some of these results are doubtful; see the notes after them.", "values": {"sites": {"Sc1": {"Vzz_1e21_V_per_m2": -1.6, "asymmetry": 0.01, "Vzz_axis": "along its bonds to Sn and Te", "isotope": "45Sc", "quadrupole_coupling_size_MHz": 8.53, "highest_NQR_line_MHz": 1.83}, "Sc2": {"Vzz_1e21_V_per_m2": -1.6, "asymmetry": 0.11, "Vzz_axis": "along its bonds to Sn and Te", "isotope": "45Sc", "quadrupole_coupling_size_MHz": 8.53, "highest_NQR_line_MHz": 1.82}, "Sn": {"Vzz_1e21_V_per_m2": -0.36, "asymmetry": 0.31}, "Te1": {"Vzz_1e21_V_per_m2": 3.32, "asymmetry": 0.01}, "Te2": {"Vzz_1e21_V_per_m2": 0.3, "asymmetry": 0.69}, "Te3": {"Vzz_1e21_V_per_m2": -2.04, "asymmetry": 0.18}}}, "structure": {"cell": {"a": 7.178, "b": 12.454, "c": 7.187, "beta": 109.41}, "sites": [["Sc", "4i", 0.2394, 0, 0.755], ["Sc", "8j", 0.2411, 0.1614, 0.2419], ["Sn", "2a", 0, 0, 0], ["Te", "2d", 0, 0.5, 0.5], ["Te", "4g", 0, 0.3344, 0], ["Te", "4h", 0, 0.1705, 0.5]], "relaxed_in": "r²SCAN+rVV10", "starting_structure": "a calculated one from the Alexandria database"}, "ground_state": {"method": "r²SCAN+rVV10", "program": "dft", "energy_above_hull_meV_per_atom": 52, "magnetic_order": "none"}, "notes_on_the_results": {"notes": ["At Sn, Te1, Te2 and Te3, a coarser mesh of k-points may change the gradient by up to a quarter, or by 0.04 × 10²¹ V/m² where it is small."]}, "run_times": {"this_property": ["r²SCAN+rVV10 single point with electric field gradients, 2 runs (12 atoms): 12 s (288 k-points) and 33 s (600 k-points) on 16 vCPUs."]}}